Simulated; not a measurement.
{"title": "The resistivity that dilute Ni adds to PtSi", "method": "Plane-wave PAW DFT in our DFT code, at 570 eV with a Fermi–Dirac smearing of 0.1 eV. In a small cell of 64 sites, PBEsol relaxed each defect from one or more shaken starts with no symmetry, and the lowest end was searched for lower electronic and magnetic states in each functional but LAK, which is run without spin, and only where PBEsol finds no moment. A moment that gains under 0.01 eV is dropped. That form, and up to two within 0.2 eV of it, were then relaxed with their symmetry held in a large cell of 192 sites at the crystal's own lattice, which chose between them. The resistivity is that of a lone defect in the infinite metal, to all orders in the large cell's self-consistent potential (on 3×3×3 k-points), and is averaged over its equivalent sites and orientations. One at.% is one defect for each 100 of the crystal's atoms. r²SCAN, RPBE and LAK take the same structure, scaled to their own volume of the crystal. It's the cold, dilute limit, with no phonons, clusters or Kondo effect, and with no spin–orbit coupling unless that is named.", "our tests": "In our r²SCAN tests on about ten symmetric defects in six good metals, a denser mesh or a smearing of 0.04 eV changed the resistivity by at most 2%, and a cell of half the size by at most 4% (or 5% for one very weak scatterer). On 28 impurities' places, about twice as many fresh starts of the same kinds found nothing lower by more than about 0.01 eV, but other kinds of start often did. The functionals' spread is no bound on the error. Where H, B, C, N, O, F, P, S, Cl or Ar stands for a host atom, it was also searched from farther off that site. That found a lower form or pair at about one site in five, as their records say. Other guests had that search only in a few roomy hosts. About 600 of the searched sites also had a wider search in VASP, which led to a still lower form or pair at about 4% of them, so some of the rest probably have one too.", "lab check": "This method passed its lab check on elemental metals. The main method differed from the measured residual resistivities of 67 solutes and vacancies, in 12 elemental metals, by 30% on average, where our limit for passing is 35%. The 6 vacancies were off by a factor of 1.6 on average (5 too high), and the 12 solutes in cobalt by a factor of 1.6 on average (11 too low). The worst was a magnetic solute, too low by a factor of 4.9 in r²SCAN, but within a quarter in three other functionals. The main method differed from 6 less certain values, among them Ru's only two, by a factor of 2.3 on average. We found no measurement for Rh, Ir or a compound.", "host": {"formula": "PtSi", "structure": "MnP type", "space group": "Pnma (62)", "a, b and c in PBEsol, Å": [5.58, 3.608, 5.919], "note": "In r²SCAN this crystal distorted by about 0.1 Å throughout its point defects' cells, so PBEsol relaxes it, and the other functionals only take that structure. In our separate runs the perfect crystal also has imaginary harmonic phonons in r²SCAN and RPBE, and very slight ones in PBEsol, though they hadn't converged with their meshes."}, "defects": [{"defect": "Ni on the Si site", "the added resistivity in the dilute limit, in µΩ·cm per at.%, as a mean over directions": {"PBEsol": 14.4, "r²SCAN": 14.7, "RPBE": 15.1, "LAK": 15.4}, "the methods' range, as % of their mean": 7, "that resistivity along each axis, in PBEsol": {"a": 13.3, "b": 13.4, "c": 16.7}, "that resistivity from the small cell, in PBEsol": {"relaxed": 16.4, "with the host's atoms left on their sites": 26.7, "relaxed, with spin–orbit coupling": 18.7}, "the relaxed defect, in PBEsol": {"nearest atoms' distances from it, Å (and those of their sites in the perfect crystal)": ["2 Si at 2.40 (2.72)", "1 Pt at 2.56 (2.50)", "1 Pt at 2.58 (2.39)", "2 Pt at 2.60 (2.42)", "2 Pt at 2.78 (2.77)"], "largest move of a host atom, Å": 0.32, "distance from the site's middle, Å": 0.18, "swelling of the crystal at a fixed number of sites, Å³, from the stress": -4.2, "Bader charge, e": 0.02, "host atoms' median Bader charges, e": {"Si": 1.13, "Pt": -1.12}}, "search": {"starts": 1}}, {"defect": "Ni on the Pt site", "the added resistivity in the dilute limit, in µΩ·cm per at.%, as a mean over directions": {"PBEsol": 4.61, "r²SCAN": 4.54, "RPBE": 4.36, "LAK": 4.55}, "the methods' range, as % of their mean": 6, "that resistivity along each axis, in PBEsol": {"a": 4.75, "b": 3.33, "c": 5.75}, "that resistivity from the small cell, in PBEsol": {"relaxed": 4.16, "with the host's atoms left on their sites": 2.07, "relaxed, with spin–orbit coupling": 4.89}, "the relaxed defect, in PBEsol": {"nearest atoms' distances from it, Å (and those of their sites in the perfect crystal)": ["1 Si at 2.34 (2.43)", "2 Si at 2.35 (2.46)", "1 Si at 2.40 (2.53)", "2 Si at 2.58 (2.62)", "1 Pt at 2.82 (2.85)", "2 Pt at 2.84 (2.89)", "1 Pt at 2.85 (2.90)"], "largest move of a host atom, Å": 0.14, "swelling of the crystal at a fixed number of sites, Å³, from the stress": -5.4, "Bader charge, e": -0.26, "host atoms' median Bader charges, e": {"Si": 1.12, "Pt": -1.12}}, "search": {"starts": 1}, "doubts": ["Some of these results are doubtful; see the notes after them."], "notes_on_the_results": {"doubts": ["Spin–orbit coupling, which these values lack, raises the small cell's by 18%."]}}], "where it sits": {"about": "Each place's energy over the lowest one's, in eV, with any host atom that it replaces returned to the crystal. Vibrations are left out, and this doesn't say how much dissolves. The energies depend on the host's chemical potentials, and are given at the two outer bounds, where one of its own point defects costs nothing. A compound that forms a second phase first can stop an eV or more short of either. A functional is left out if those defects lack it, or if in it they would form by themselves. A place that is lowest at both bounds is lowest at any composition, and otherwise these don't settle it.", "at the bound that is rich in Pt": {"on the Si site": {"PBEsol": 0.17, "r²SCAN": 0.7, "RPBE": 0.59}, "on the Pt site": {"PBEsol": 0.0, "r²SCAN": 0.0, "RPBE": 0.0}}, "at the bound that is rich in Si": {"on the Si site": {"PBEsol": 2.1, "r²SCAN": 1.81, "RPBE": 1.74}, "on the Pt site": {"PBEsol": 0.0, "r²SCAN": 0.0, "RPBE": 0.0}}, "halfway between those": {"on the Si site": {"PBEsol": 1.13, "r²SCAN": 1.26, "RPBE": 1.16}, "on the Pt site": {"PBEsol": 0.0, "r²SCAN": 0.0, "RPBE": 0.0}}}, "series": ["The resistivity of Ni in place of an atom in conductors for wiring", "The resistivity of foreign atoms on the Si site of PtSi", "The resistivity of foreign atoms on the Pt site of PtSi"], "structures, in PBEsol": {"crystal": {"primitive vectors, Å": [[0.0, -3.6078, 0.0], [-5.5804, 0.0, 0.0], [0.0, 0.0, -5.9187]], "atoms, Å": ["Si -1.7996 -2.7058 -2.4607", "Si -3.7808 -0.9019 -3.4579", "Si -4.5898 -2.7058 -0.4986", "Si -0.9906 -0.9019 -5.42", "Pt -2.8051 -2.7058 -4.7822", "Pt -2.7753 -0.9019 -1.1365", "Pt -0.0149 -2.7058 -4.0958", "Pt -5.5654 -0.9019 -1.8229"], "supercell, in primitive vectors": [[-3, 2, 0], [-3, -2, 0], [3, 0, 2]]}, "Ni on the Si site": {"place in the crystal, Å": [-1.8, -2.706, -2.461], "nearest atoms, from there": ["Ni -0.167 0 -0.078", "Pt 1.841 0 -1.67", "Si -1.778 -1.594 -0.87", "Si -1.778 1.594 -0.87", "Pt -1.044 -1.886 1.475", "Pt -1.044 1.886 1.475", "Pt 1.803 1.818 0.639", "Pt 1.803 -1.818 0.639", "Pt -1.003 0 -2.524", "Si -2.723 0 1.931", "Si 2.737 0 1.92", "Si 0.783 -1.765 -2.942", "Si 0.783 1.765 -2.942", "Si 0.818 1.787 2.929", "Si 0.818 -1.787 2.929", "Si -0.002 -3.539 0.025", "Si -0.002 3.539 0.025", "Pt -1.011 0 3.656", "Pt -3.77 0 -1.657", "Si 3.576 1.788 -0.998", "Si 3.576 -1.788 -0.998", "Pt -3.752 -1.797 0.602", "Pt -3.752 1.797 0.602", "Pt -1.022 -3.513 -2.283", "Pt -1.022 3.513 -2.283", "Pt 1.77 -3.598 -1.639", "Pt 1.77 3.598 -1.639"]}, "Ni on the Pt site": {"place in the crystal, Å": [-2.805, -2.706, -4.782], "nearest atoms, from there": ["Ni 0.023 0 -0.014", "Si -0.944 -1.703 1.286", "Si -0.944 1.703 1.286", "Si -1.711 0 -1.591", "Si 0.92 0 2.211", "Si 1.781 -1.783 -0.615", "Si 1.781 1.783 -0.615", "Pt -2.741 0 0.664", "Pt 2.753 0 0.674", "Pt 0.026 1.758 -2.249", "Pt 0.026 -1.758 -2.249", "Pt -0.01 -3.55 0.01", "Pt -0.01 3.55 0.01", "Si 1.015 0 -3.6", "Pt 0.034 -1.795 3.646", "Pt 0.034 1.795 3.646", "Si 3.784 0 -1.635", "Si -3.755 1.805 -0.639", "Si -3.755 -1.805 -0.639", "Si -1.789 3.604 -1.634", "Si -1.789 -3.604 -1.634", "Si 0.999 -3.604 2.326", "Si 0.999 3.604 2.326", "Pt -2.738 -1.801 2.944", "Pt -2.738 1.801 2.944", "Pt -2.751 1.792 -2.952", "Pt -2.751 -1.792 -2.952"]}}, "run_times": ["PBEsol relaxation of the perfect crystal in our DFT code (8 atoms): 22 s on 8 vCPUs (AMD EPYC).", "PBEsol relaxations from several starts, without symmetry, in our DFT code, 2 runs (64 atoms): 428 to 503 s each on 16 vCPUs (Intel Xeon).", "PBEsol search for lower electronic states in our DFT code, 2 runs (64 atoms): 263 to 475 s each on 16 vCPUs (Intel Xeon, Intel Xeon 6975P-C).", "r²SCAN stresses of the perfect crystal, for its volume, in our DFT code (8 atoms): 45 s on 8 vCPUs (AMD EPYC).", "r²SCAN search for lower electronic states in our DFT code, 2 runs (64 atoms): 777 to 1,184 s each on 16 vCPUs (AMD EPYC 9755, Intel Xeon).", "RPBE stresses of the perfect crystal, for its volume, in our DFT code (8 atoms): 37 s on 8 vCPUs (AMD EPYC).", "RPBE search for lower electronic states in our DFT code, 2 runs (64 atoms): 288 to 453 s each on 16 vCPUs (AMD EPYC 9755, Intel Xeon 6975P-C).", "PBEsol relaxation in our DFT code, 2 runs (192 atoms): 944 to 1,063 s each on 16 vCPUs (Intel Xeon).", "PBEsol residual resistivity in our DFT code, 6 runs (64 to 192 atoms): 117 to 826 s each on 16 vCPUs (Intel Xeon, Intel Xeon 6975P-C).", "r²SCAN residual resistivity in our DFT code, 2 runs (192 atoms): 684 to 1,689 s each on 16 vCPUs (Intel Xeon, Intel Xeon 6975P-C).", "RPBE residual resistivity in our DFT code, in which at least one calculation stopped for want of memory, 2 runs: 637 to 682 s each on 16 vCPUs (Intel Xeon, Intel Xeon 6975P-C).", "RPBE residual resistivity in our DFT code, 2 runs (192 atoms): 22 to 23 s each on one H100.", "LAK stresses of the perfect crystal, for its volume, in our DFT code (8 atoms): 73 s on 8 vCPUs (Intel Xeon).", "LAK residual resistivity in our DFT code, in which at least one calculation stopped for want of memory: 474 s on 16 vCPUs (Intel Xeon 6975P-C).", "LAK residual resistivity in our DFT code (192 atoms): 33 s on one H100.", "PBEsol+SOC residual resistivity in our DFT code, 2 runs (64 atoms): 537 to 1,745 s each on 16 vCPUs (AMD EPYC, Intel Xeon).", "PBEsol single point on the perfect supercell in our DFT code, 2 runs (64 to 192 atoms): 10 to 32 s each on 16 vCPUs (AMD EPYC).", "r²SCAN single point on the perfect supercell in our DFT code (192 atoms): 41 s on 16 vCPUs (AMD EPYC).", "RPBE single point on the perfect supercell in our DFT code (192 atoms): 35 s on 16 vCPUs (AMD EPYC).", "PBEsol stresses of the perfect crystal, for its volume, in our DFT code (8 atoms): 42 s on 8 vCPUs (AMD EPYC).", "LAK residual resistivity in our DFT code (192 atoms): 464 s on 16 vCPUs (AMD EPYC)."]}